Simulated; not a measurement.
{"formula": "Sc3Au4Zn2In2", "space_group": "P-3m1", "property": "plasma frequency and Fermi velocity", "method": {"name": "r²SCAN", "program": "The DFT code and BoltzTraP2 26.3.1", "known_error": "In our tests on 28 metals, its plasma frequencies missed the measured ones by 13% in the median and were mostly too high, most of all in the magnets Fe and FeSn, at 1.7 and 2.6 times the measured."}, "notes": ["BoltzTraP2 interpolated the bands from 846 irreducible k-points. The sums over the Fermi surface are at 300 K, without spin–orbit coupling. The plasma frequency is Drude's, unscreened. All electrons are taken to have one mean free path λ, which isn't calculated. Correlations that make electrons heavier are left out."], "structure": {"cell": {"a": 4.47, "c": 12.635}, "sites": [["Sc", "1a", 0, 0, 0], ["Sc", "2c", 0, 0, 0.2475], ["Au", "2d", "1/3", "2/3", 0.1162], ["Au", "2d", "1/3", "2/3", 0.6538], ["Zn", "2d", "1/3", "2/3", 0.8705], ["In", "2d", "1/3", "2/3", 0.4279]], "relaxed_in": "r²SCAN", "starting_structure": "a calculated one from the Alexandria database"}, "values": {"plasma_frequency_eV": 4.28, "rms_fermi_velocity_1e5_m_per_s": 5.18, "resistivity_times_mean_free_path_1e-16_ohm_m2": 15.3, "lowest_plasma_frequency_eV": 4.13, "highest_plasma_frequency_eV": 4.56, "resistivity_times_mean_free_path_along_best_axis_1e-16_ohm_m2": 13.1, "resistivity_times_mean_free_path_along_worst_axis_1e-16_ohm_m2": 16.7}, "ground_state": {"method": "r²SCAN", "program": "dft", "energy_above_hull_meV_per_atom": 52, "magnetic_order": "none"}, "notes_on_the_results": {"notes": ["The plasma frequency is 4.13 eV in the ab plane and 4.56 along c, with a root mean square of 4.28. On their own k-mesh, these sums have 0.52 states per eV and atom at the Fermi level.", "The resistivity times λ is 16.7 × 10⁻¹⁶ Ω m² in the ab plane and 13.1 along c, with a harmonic mean of 15.3."]}, "run_times": {"this_property": ["r²SCAN single point with band energies (11 atoms, 243 k-points, bands at 54 k-points): 23 s on 4 vCPUs (Intel Xeon).", "r²SCAN single point with band energies, 6 runs (11 atoms, 243 k-points): from 14 s (bands at 119 k-points) to 38 s (bands at 846 k-points) on 16 vCPUs (Intel Xeon), summing to 2.7 min.", "BoltzTraP2, band interpolation and Boltzmann transport, 4 runs (11 atoms, 9 bands): from 6 s (54 irreducible k-points) to 10 s (846 irreducible k-points) on 4 vCPUs (AMD EPYC), summing to 33 s.", "Together these used 47 vCPU-minutes."]}}